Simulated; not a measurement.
{"formula": "Cu2CdSnSe2S2", "space_group": "Fmm2", "property": "orbital make-up of the electronic states", "method": {"name": "r²SCAN, with Löwdin's projections of the states", "program": "our DFT code", "known_error": "In our tests on 61 crystals, our DFT code and VASP agreed within 0.05 eV on a centre and 1 point on a share nine times in ten, but another choice of orbitals often changes a share by 10 to 60% of itself, and typically moves a centre by 0.1 eV, or by 0.3 for an early metal's d and 0.7 for a metal's p."}, "notes": ["Our DFT code projects the states on free atoms' orbitals, made orthogonal by Löwdin's method, and our own script averages over energy, so counts and shares are approximate.", "A shell's centre is the mean energy of the middle 80% of its filled states, over all its element's atoms, and its marks are the means around their 10% and 90% points. Its count includes its share of the bonds, so a formally empty shell has one too.", "In our tests against measurement (in arXiv:1505.05245 and arXiv:2007.11150), r²SCAN put the d states of Zn and Cd 1.6 to 3.2 eV too high.", "Energies are from the valence-band top, and states are counted down to −12 eV, or −17 for Cd 4d, Sn 5s, Sn 5p, Se 4p and S 3p. A shell may have gaps between its marks, so its centre is a mean and needn't be a level. Weight in a distant band can pull a mark far out, and the centre too.", "The shares of the highest filled and the lowest empty state are means over any states that are degenerate with them. Those within 0.3 eV can differ, since a flatter band nearby can outweigh that state.", "The rest of the states lies in shells that aren't named, such as most elements' outer s, or in no orbital, as between the atoms. Most metals' empty p shells aren't projected on, so their neighbours' counts and shares take in part of that weight.", "These states are calculated without spin–orbit coupling, which would split Se 4p and Sn 5p, and could mix or swap the make-up of the band edges.", "The remaining notes are on the crystal's structure and ground state.", "The ground state's two gaps alone don't show whether spin–orbit coupling has inverted the bands.", "r²SCAN puts Cu's and Ag's filled d levels too high, so such a compound's gap is typically 0.6 to 1.1 eV too narrow, and can close."], "caution": "Some of these results are doubtful; see the notes after them.", "structure": {"cell": {"a": 8.08, "b": 8.071, "c": 11.194}, "sites": [["Cu", "8b", 0.25, 0.25, 0], ["Cd", "4a", 0, 0, 0.2282], ["Sn", "4a", 0, 0, 0.7345], ["Se", "8d", 0.2464, 0, 0.8776], ["S", "8c", 0, 0.2393, 0.5976]], "relaxed_in": "r²SCAN", "starting_structure": "a calculated one from the Open Quantum Materials Database"}, "values": {"filled_shells": {"Cu 3d": {"electrons_per_atom": 9.8, "centre_eV": -1.82, "lower_mark_eV": -3.7, "upper_mark_eV": -0.8}, "Cd 4d": {"electrons_per_atom": 10.0, "centre_eV": -8.97, "lower_mark_eV": -9.1, "upper_mark_eV": -8.6}, "Sn 5s": {"electrons_per_atom": 1.3, "centre_eV": -8.81, "lower_mark_eV": -14.5, "upper_mark_eV": -4.6}, "Sn 5p": {"electrons_per_atom": 2.0, "centre_eV": null, "lower_mark_eV": null, "upper_mark_eV": -1.9}, "Se 4p": {"electrons_per_atom": 4.8, "centre_eV": -3.52, "lower_mark_eV": -5.9, "upper_mark_eV": -0.9}, "S 3p": {"electrons_per_atom": 4.9, "centre_eV": -4.04, "lower_mark_eV": -6.2, "upper_mark_eV": -1.2}}, "shares_within_0.3_eV_of_the_valence_band_top_percent": {"Cu 3d": 48, "Se 4p": 28, "S 3p": 20, "Sn 5p": 1, "the rest": 3}, "shares_within_0.3_eV_of_the_conduction_band_bottom_percent": {"Se 4p": 24, "Cu 3d": 15, "Sn 5s": 14, "S 3p": 11, "the rest": 35}, "shares_of_the_highest_filled_state_percent": {"Cu 3d": 43, "Se 4p": 41, "S 3p": 13, "Cd 4d": 1, "the rest": 1}, "shares_of_the_lowest_empty_state_percent": {"Se 4p": 26, "Cu 3d": 18, "Sn 5s": 13, "S 3p": 3, "the rest": 39}}, "ground_state": {"method": "r²SCAN", "program": "our DFT code", "energy_above_hull_meV_per_atom": 20, "magnetic_order": "none"}, "notes_on_the_results": {"notes": ["Part of Sn 5p lies far down, among the s bands, which pull its lower mark down to −13.8 eV, and can pull its centre too, which comes out at −6.17 eV, so neither is given as a value.", "At the conduction-band bottom the band is so light that few k-points lie near it, so the shares within 0.3 eV of it may be off by 10 points."]}, "run_times": {"this_property": ["Our DFT code, r²SCAN single point with density of states (8 atoms, 6×6×6 k-mesh, 11×11×11 k-mesh for the density of states): 28 s on 16 vCPUs (AMD EPYC)."]}}